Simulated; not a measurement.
{"formula": "La3Pd7P4", "space_group": "C2/m", "property": "electric field gradients and quadrupole couplings", "method": {"name": "r²SCAN", "program": "dft", "known_error": "In our tests on 74 crystals, 83 quadrupole couplings of various elements lay typically 10% from the measured ones, and within 25% four times in five, though small ones can be far off."}, "notes": ["The gradients are for atoms at rest. Vzz is the tensor's principal value of largest size. A coupling is the size of eQVzz/h, for the isotope's tabulated quadrupole moment Q (Stone, IAEA, INDC(NDS)-0833, 2021). A site's number counts its element's sites in the structure's order."], "caution": "Some of these results are doubtful; see the notes after them.", "values": {"sites": {"La1": {"Vzz_1e21_V_per_m2": -8.35, "asymmetry": 0.17, "Vzz_axis": "at 16° to its shortest bond (to Pd)", "isotope": "139La", "quadrupole_coupling_size_MHz": 41.6, "highest_NQR_line_MHz": 8.89}, "La2": {"Vzz_1e21_V_per_m2": 4.47, "asymmetry": 0.73, "Vzz_axis": "at 76° to its shortest bond (to P)", "isotope": "139La", "quadrupole_coupling_size_MHz": 22.3, "highest_NQR_line_MHz": 4.5}, "Pd1": {"Vzz_1e21_V_per_m2": null}, "Pd2": {"Vzz_1e21_V_per_m2": null}, "Pd3": {"Vzz_1e21_V_per_m2": null}, "Pd4": {"Vzz_1e21_V_per_m2": null}, "P1": {"Vzz_1e21_V_per_m2": -2.62, "asymmetry": 0.27}, "P2": {"Vzz_1e21_V_per_m2": -4.53, "asymmetry": 0.66}}}, "structure": {"cell": {"a": 15.814, "b": 4.135, "c": 9.276, "beta": 120.84}, "sites": [["La", "2a", 0, 0, 0], ["La", "4i", 0.3136, 0, 0.3604], ["Pd", "2c", 0, 0, 0.5], ["Pd", "4i", 0.1108, 0, 0.3496], ["Pd", "4i", 0.2934, 0, 0.9453], ["Pd", "4i", 0.5228, 0, 0.7437], ["P", "4i", 0.1167, 0, 0.8091], ["P", "4i", 0.3482, 0, 0.7349]], "relaxed_in": "r²SCAN", "starting_structure": "a calculated one from the Alexandria database"}, "ground_state": {"method": "r²SCAN", "program": "dft", "energy_above_hull_meV_per_atom": 60, "magnetic_order": "none"}, "notes_on_the_results": {"notes": ["In 10²¹ V/m², Vzz comes out as −6.81 (asymmetry 0.48) at Pd1, +16.1 (asymmetry 0.57) at Pd2, +4.12 (asymmetry 0.99) at Pd3 and +4.06 (asymmetry 0.36) at Pd4. That isn't given as a value, since it's what is left of large parts that cancel, on which our codes have disagreed.", "At P1 and P2, a coarser mesh of k-points may change the gradient by up to a quarter, or by 0.04 × 10²¹ V/m² where it is small.", "Where the asymmetry is near 1, Vzz's sign and axis say little.", "The remaining notes are on the crystal's structure and ground state.", "The crystal's relaxation moved far from the starting structure."]}, "run_times": {"this_property": ["r²SCAN single point with electric field gradients, 2 runs (14 atoms): 10 s (400 k-points) and 19 s (756 k-points) on 16 vCPUs (AMD EPYC)."]}}